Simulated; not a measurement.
{"formula": "C12H16N6O20Zn", "space_group": "P-1", "property": "Bader charges", "method": {"name": "r²SCAN+rVV10, with Bader's analysis of the density", "program": "our DFT code", "known_error": "In our tests on over 100 crystals, our DFT code's and VASP's mean charges of an element differed by 0.01 e in the median, and by about 0.3 e at most, in perchlorates, where our DFT code's match a calculation with all the electrons."}, "notes": ["Sites are numbered by element in the order of the structure's list, and are given only where an element's atoms differ by 0.05 e or more.", "A Bader charge is not an oxidation state: in a salt it's usually smaller, and in an alloy it also counts how the atoms share the space.", "Our own script averages the atoms' charges, and gives any maximum of the density on a bond between two like atoms of a non-metal or metalloid to those atoms.", "The remaining notes are on the crystal's structure and ground state.", "In a crystal of molecules, the gap in r²SCAN+rVV10 was typically 35 to 45% narrower than by G₀W₀ in our tests."], "values": {"mean_charges_e": {"Zn": 1.45, "C": 0.34, "O": -0.79, "N": 0.33, "H": 0.52}, "charges_of_unlike_sites_e": {"C1": 0.04, "C2": 0.33, "C3": 0.27, "C4": 0.28, "C5": 1.04, "C6": 0.06, "O1": -1.22, "O2": -1.24, "O3": -0.48, "O4": -0.52, "O5": -0.52, "O6": -1.25, "O7": -0.47, "O8": -0.49, "O9": -1.21, "O10": -0.52, "H1": 0.63, "H2": 0.62, "H3": 0.64, "H4": 0.64, "H5": 0.17, "H6": 0.64, "H7": 0.65, "H8": 0.18}, "mean_basin_volumes_Å3": {"Zn": 8.8, "C": 8.7, "O": 15.6, "N": 6.9, "H": 2.7}}, "structure": {"cell": {"a": 7.614, "b": 8.176, "c": 8.701, "alpha": 90.31, "beta": 81.14, "gamma": 73.45}, "sites": [["Zn", "1a", 0, 0, 0], ["C", "2i", 0.2866, 0.5116, 0.6501], ["C", "2i", 0.3162, 0.6645, 0.6026], ["C", "2i", 0.4003, 0.4132, 0.7438], ["C", "2i", 0.4235, 0.3826, 0.2637], ["C", "2i", 0.4449, 0.543, 0.2033], ["C", "2i", 0.4594, 0.7187, 0.6464], ["O", "2i", 0.0159, 0.9948, 0.7561], ["O", "2i", -0.0018, 0.7422, 0.0237], ["O", "2i", 0.0664, 0.7223, 0.4732], ["O", "2i", 0.1379, 0.4213, 0.1886], ["O", "2i", 0.2511, 0.8829, 0.4376], ["O", "2i", 0.2801, 0.9135, 0.9527], ["O", "2i", 0.295, 0.1648, 0.2325], ["O", "2i", 0.3026, 0.1825, 0.6868], ["O", "2i", 0.342, 0.6342, 0.1199], ["O", "2i", 0.4107, 0.1893, 0.9026], ["N", "2i", 0.2027, 0.7628, 0.4992], ["N", "2i", 0.277, 0.3181, 0.2257], ["N", "2i", 0.3692, 0.2515, 0.7794], ["H", "2i", 0.0267, 0.3173, 0.0642], ["H", "2i", 0.0892, 0.0695, 0.7163], ["H", "2i", 0.0935, -0.0268, 0.2951], ["H", "2i", 0.1088, 0.6701, 0.0595], ["H", "2i", 0.1764, 0.4692, 0.6137], ["H", "2i", 0.3447, 1.0011, 0.9424], ["H", "2i", 0.3381, 0.8269, 0.021], ["H", "2i", 0.4812, 0.8383, 0.6086]], "relaxed_in": "r²SCAN+rVV10", "starting_structure": "a measured one from the Crystallography Open Database"}, "ground_state": {"method": "r²SCAN+rVV10", "program": "our DFT code", "energy_above_hull_meV_per_atom": 485, "magnetic_order": "none"}, "notes_on_the_results": {"notes": ["The remaining notes are on the crystal's structure and ground state.", "Its volume ends 8% smaller than in the measured structure from which it began. The calculation leaves out thermal and zero-point expansion."]}, "run_times": {"this_property": ["Our DFT code, r²SCAN+rVV10 single point with Bader charges (55 atoms, 96 k-points): 72 s on 16 vCPUs (Intel Xeon)."]}}